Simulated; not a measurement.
{"formula": "Sr2MnTaO6", "space_group": "P2_1/c", "property": "band gap", "method": {"name": "HSE06, without phonons or spin–orbit coupling, but for the values that name the coupling", "program": "dft", "known_error": "In our tests on 44 magnetic insulators of 3d metals, HSE06 missed the measured gap, mostly an edge of absorption, by 0.7 eV on average, and was usually too wide."}, "notes": ["Whether the gap is direct is judged in the zone of the magnetic cell, which is twice as large as the crystal's primitive cell and folds its bands.", "That is with the moments along c, and is only an estimate, since a magnet's band edges may be other states in the two methods.", "The remaining notes are on the crystal's structure and ground state.", "r²SCAN+U can choose the wrong magnetic order, or give one to a crystal that really has none."], "caution": "The crystal's structure or ground state is in some doubt; see the notes after the results.", "values": {"band_gap_eV": 2.47, "gap_type": "indirect", "least_direct_gap_eV": 2.8, "band_gap_with_spin_orbit_eV": 2.47, "sizes_of_the_largest_moments_within_atomic_spheres_μB": {"Mn": 3.31}}, "structure": {"cell": {"a": 5.486, "b": 5.477, "c": 9.963, "beta": 123.06}, "sites": [["Sr", "4e", 0.2449, 0.0116, 0.7494], ["Mn", "2a", 0, 0, 0], ["Ta", "2d", 0.5, 0, 0.5], ["O", "4e", 0.1988, 0.2269, 0.4795], ["O", "4e", 0.2524, 0.7192, 0.4793], ["O", "4e", 0.3064, 0.0034, 0.2657]], "relaxed_in": "r²SCAN+U (U = 1.7 eV on Mn)", "starting_structure": "a calculated one from the Open Quantum Materials Database"}, "ground_state": {"method": "r²SCAN+U", "program": "dft", "energy_above_hull_meV_per_atom": 0, "band_gap_eV": 0.95, "band_gap_with_spin_orbit_eV": 0.94, "magnetic_order": "antiferromagnetic"}, "notes_on_the_results": {"notes": ["Spin–orbit coupling doesn't change the gap in r²SCAN+U on this structure, and so is taken not to change HSE06's.", "The remaining notes are on the crystal's structure and ground state.", "In rougher runs, whose k-points may differ, another magnetic order has nearly the lowest one's energy, and a gap in r²SCAN+U that is about 0.8 eV wider."]}, "run_times": {"this_property": ["HSE06 single point with band energies (40 atoms, 18 k-points, bands at 3 k-points, spin-polarised): 53 s on 32 vCPUs (AMD EPYC)."]}}